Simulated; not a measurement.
{"material": "amorphous SiO₂/largely crystalline HfO₂ with an oxide layer of 75% La and 25% Ba", "family": "dipole layers between amorphous silica and largely crystalline hafnia", "design": {"dopant": "La", "codopant": "Ba", "share": 25}, "added_cations_1e14_per_cm2": {"Ba": 1.81, "La": 5.44}, "method": "Learned potentials made this structure. NEP89 quenched the two films, and PET-MAD relaxed them, and then, with every mass set to 25 u, melted the middle of the stack at 5000 K, held it at 3200 K for 4.5 ps, cooled it to 1400 K in 9 ps and then to 100 K, and relaxed it. r²SCAN at 500 eV (PAW, Γ point, dipole correction) then relaxed it for up to 12 steps, towards 0.12 eV/Å. Atoms tagged 0 stayed where the potentials put them, and those tagged 2 moved as one body. The undoped stacks' and crystalline oxides' values were calculated beforehand in the DFT code, with the same PAW files. A threshold shift is the vacuum step of a blank, which is the same stack with a layer of HfO₂, less this stack's.", "check_against_measurements": "This method missed its check: for six elements, differences between mean shifts were 0.32 V off, where 0.25 was allowed and predicting no change gives 0.44. That supports a large change's direction, and not its size. The other quantities are unchecked. No measured shift was compared for Ba.", "limits": "There is no silicon channel, gate metal or fixed charge, and the layer was put at the interface by hand. The potentials have no explicit long-range electrostatics. PET-MAD's energies favour large dipoles more than r²SCAN's do, so it probably exaggerates differences between layers. The slab's free faces can set its gap. The melt's height is fixed by an assumed volume for each oxide, which the added thickness mostly repeats.", "note": "This is one small glass. Its step scatters from glass to glass by 0.6 to 1.2 V, depending on the layer, so only the mean of many is a prediction. A state's shares are as the DFT code divides it among the atoms, and another division would give other shares.", "zero_of_the_shifts": "The blank only adds HfO₂ to HfO₂, which should shift nothing, yet its vacuum step lies 0.26 ± 0.05 V from that of the stack with no layer, for an unknown cause. So the zero of these shifts is unsure by about that much, and those from the blank were mostly more negative than the measured ones.", "threshold_shift_of_all_cells_V": {"mean": -0.888, "standard_error": 0.074, "cells": 128, "mean_from_the_stack_with_no_layer": -0.624}, "r2SCAN": {"vacuum_step_hafnia_less_silica_eV": -2.126, "slab_gap_eV": 2.89, "highest_filled_state_shares": {"O": 0.94, "Si": 0.04, "Hf": 0.0, "Ba": 0.01, "La": 0.0}, "lowest_empty_state_shares": {"O": 0.41, "Si": 0.0, "Hf": 0.59, "Ba": 0.0, "La": 0.0}, "threshold_shift_V": 1.024, "largest_force_left_eV_per_angstrom": 0.11, "dopants": {"Ba": {"effective_coordination_number": 4.34, "oxygen_bond_angstrom": 2.657, "share_of_its_oxygens_on_Si": 0.9, "share_of_its_oxygens_on_Hf": 0.1}, "La": {"effective_coordination_number": 5.45, "oxygen_bond_angstrom": 2.428, "share_of_its_oxygens_on_Si": 0.46, "share_of_its_oxygens_on_Hf": 0.61}}, "Si_O_Si_bridges": 40, "oxygens_on_one_Si": 16, "O_O_bonds": 0}, "structure_from_the_learned_potentials": {"cell_angstrom": [10.5, 10.5, 29.0], "elements": "O Si O Si O O Si Si O Si O Si O O O O Si O O O O Si Si O O O Si O O O O O Si O O O O Si O O O O Si O O Si Si Si O O O Si O O Si O O O O O O Si Si O O O O O Si Si Si Si O O O O O Hf O Hf O Hf O O O O Hf O O O Hf O O O Hf Hf O O O O O Hf O O O Hf O O O O O Hf Hf Hf Hf Hf Hf O O Hf O O O O Hf Hf O Hf O O Hf O Hf O O O O Hf Hf Hf O O O O O O Ba La La La O Ba O La O O La La O O O O O", "tags": "1100011110000011101010000110011010101000100101000000110010011111111111001212111211112212122112111112212212221221121221222122121222221111221212111111111111111111111", "positions_angstrom": [[8.723, 6.412, 11.724], [5.377, 5.413, 12.071], [5.775, 4.204, 5.282], [0.482, 7.724, 5.925], [7.397, 4.171, 7.292], [2.809, 3.618, 9.68], [5.729, 10.316, 10.866], [2.815, 7.103, 11.889], [2.03, 3.211, 12.206], [7.151, 4.893, 5.845], [1.87, 5.605, 8.16], [2.647, 4.184, 8.171], [4.549, 8.046, 6.183], [10.038, 4.964, 7.156], [7.222, 2.539, 9.398], [6.085, 5.706, 10.639], [6.012, 6.914, 9.605], [0.224, 9.252, 5.381], [7.474, 7.689, 9.516], [6.677, 8.81, 7.296], [5.613, 1.146, 11.717], [1.114, 0.074, 5.833], [10.056, 5.0, 5.525], [2.691, 8.866, 8.086], [0.391, 0.531, 7.201], [0.133, 4.886, 12.357], [0.839, 3.752, 13.266], [0.072, 7.45, 7.5], [1.223, 1.496, 5.052], [10.293, 5.886, 9.717], [10.432, 2.604, 13.892], [8.544, 4.627, 5.021], [3.478, 8.835, 9.596], [0.797, 4.043, 5.045], [1.597, 4.353, 14.597], [3.434, 2.932, 5.336], [6.858, 10.184, 9.619], [5.918, 7.465, 6.814], [4.088, 4.281, 7.435], [10.306, 6.548, 5.043], [6.348, 5.126, 13.28], [8.363, 1.619, 7.386], [0.286, 5.98, 8.181], [9.081, 3.783, 10.636], [2.669, 10.062, 5.886], [2.865, 4.175, 11.184], [9.507, 0.617, 8.009], [7.537, 9.067, 8.641], [5.611, 6.534, 8.106], [2.092, 7.518, 5.873], [8.942, 9.605, 8.113], [4.738, 3.371, 6.239], [8.423, 1.443, 11.691], [9.677, 1.327, 9.473], [7.131, 2.637, 7.776], [1.788, 3.089, 7.298], [6.172, 9.11, 11.902], [5.706, 2.26, 7.009], [6.842, 6.506, 5.877], [4.362, 4.141, 11.835], [4.222, 10.198, 10.06], [8.573, 2.263, 10.33], [5.815, 2.01, 16.93], [4.7, 7.806, 9.865], [2.404, 5.716, 11.147], [2.074, 7.425, 13.249], [0.279, 7.815, 15.368], [2.464, 8.293, 10.782], [0.141, 9.465, 15.507], [9.605, 5.247, 11.116], [1.808, 2.898, 5.661], [3.081, 8.616, 6.521], [0.222, 1.352, 18.362], [1.914, 9.072, 23.975], [1.958, 5.273, 20.386], [5.415, 9.07, 23.971], [7.391, 9.187, 18.982], [0.212, 5.963, 19.526], [7.58, 7.519, 16.324], [3.666, 2.672, 23.537], [5.424, 4.98, 20.381], [3.829, 1.147, 19.566], [4.361, 1.33, 17.377], [4.398, 6.749, 12.386], [3.668, 4.142, 22.146], [7.167, 4.141, 22.156], [7.381, 9.489, 16.791], [1.924, 6.629, 23.92], [5.433, 8.95, 16.804], [0.164, 4.145, 22.159], [7.164, 2.668, 23.542], [4.041, 9.894, 14.626], [5.328, 10.379, 20.381], [8.914, 6.628, 23.927], [3.448, 8.533, 20.125], [10.223, 2.28, 19.934], [5.86, 2.277, 15.342], [5.149, 7.62, 19.52], [5.604, 2.344, 19.736], [1.918, 3.821, 23.967], [7.169, 1.416, 21.956], [7.131, 0.71, 19.726], [3.673, 6.67, 21.961], [0.157, 1.419, 21.961], [10.487, 4.006, 19.032], [5.418, 5.259, 22.444], [0.162, 9.39, 22.162], [7.168, 6.668, 21.965], [9.321, 7.448, 18.869], [3.663, 9.39, 22.155], [8.913, 3.819, 23.975], [4.987, 6.954, 17.407], [3.572, 4.465, 19.639], [3.666, 7.921, 23.548], [3.525, 9.828, 16.535], [0.164, 7.924, 23.555], [8.915, 5.26, 22.451], [2.131, 10.497, 20.424], [5.416, 1.376, 23.907], [7.165, 7.92, 23.551], [3.664, 1.415, 21.956], [9.53, 9.406, 16.793], [7.167, 9.388, 22.157], [5.416, 6.626, 23.921], [9.511, 7.016, 16.74], [0.163, 2.672, 23.545], [6.905, 0.927, 17.63], [5.416, 0.004, 22.438], [0.167, 6.671, 21.97], [8.913, 9.072, 23.979], [1.913, 0.008, 22.444], [5.412, 3.818, 23.968], [7.34, 7.261, 19.752], [8.51, 2.733, 15.839], [8.615, 5.45, 20.289], [9.063, 0.256, 20.339], [1.913, 1.38, 23.912], [8.913, 0.008, 22.445], [6.9, 4.038, 19.388], [1.918, 5.261, 22.445], [3.427, 9.836, 18.601], [8.911, 1.377, 23.918], [10.046, 10.116, 14.189], [6.824, 5.946, 18.348], [3.792, 5.395, 17.968], [8.253, 2.56, 19.634], [9.303, 8.707, 11.8], [2.306, 6.427, 15.317], [6.975, 4.675, 15.458], [0.334, 9.594, 18.974], [5.022, 6.298, 15.547], [4.1, 1.778, 13.437], [1.692, 7.774, 19.734], [8.342, 1.384, 13.943], [3.184, 7.865, 16.903], [1.489, 10.065, 16.207], [10.457, 3.345, 16.45], [5.659, 8.408, 14.028], [0.662, 6.098, 17.582], [6.214, 3.499, 17.548], [2.699, 2.74, 19.403], [9.166, 5.28, 15.946], [7.214, 9.984, 14.895]]}, "structure_after_r2SCAN": {"cell_angstrom": [10.5, 10.5, 29.0], "elements": "O Si O Si O O Si Si O Si O Si O O O O Si O O O O Si Si O O O Si O O O O O Si O O O O Si O O O O Si O O Si Si Si O O O Si O O Si O O O O O O Si Si O O O O O Si Si Si Si O O O O O Hf O Hf O Hf O O O O Hf O O O Hf O O O Hf Hf O O O O O Hf O O O Hf O O O O O Hf Hf Hf Hf Hf Hf O O Hf O O O O Hf Hf O Hf O O Hf O Hf O O O O Hf Hf Hf O O O O O O Ba La La La O Ba O La O O La La O O O O O", "tags": "1100011110000011101010000110011010101000100101000000110010011111111111001212111211112212122112111112212212221221121221222122121222221111221212111111111111111111111", "positions_angstrom": [[8.432, 6.39, 11.557], [5.063, 5.547, 12.001], [5.775, 4.204, 5.282], [0.482, 7.724, 5.925], [7.397, 4.171, 7.292], [2.728, 3.628, 9.694], [5.713, 10.344, 10.867], [2.51, 7.186, 11.776], [1.673, 3.303, 12.138], [7.151, 4.893, 5.845], [1.87, 5.605, 8.16], [2.647, 4.184, 8.171], [4.549, 8.046, 6.183], [10.038, 4.964, 7.156], [7.22, 2.542, 9.389], [5.816, 5.714, 10.584], [5.95, 6.957, 9.596], [0.224, 9.252, 5.381], [7.426, 7.702, 9.523], [6.677, 8.81, 7.296], [5.653, 1.176, 11.76], [1.114, 0.074, 5.833], [10.056, 5.0, 5.525], [2.691, 8.866, 8.086], [0.391, 0.531, 7.201], [-0.079, 5.096, 12.368], [0.453, 3.823, 13.202], [0.072, 7.45, 7.5], [1.223, 1.496, 5.052], [10.208, 5.873, 9.679], [9.886, 2.763, 13.717], [8.544, 4.627, 5.021], [3.445, 8.918, 9.58], [0.797, 4.043, 5.045], [1.15, 4.334, 14.598], [3.434, 2.932, 5.336], [6.818, 10.184, 9.609], [5.918, 7.465, 6.814], [4.088, 4.281, 7.435], [10.306, 6.548, 5.043], [6.049, 5.444, 13.221], [8.363, 1.619, 7.386], [0.286, 5.98, 8.181], [9.081, 3.741, 10.67], [2.669, 10.062, 5.886], [2.588, 4.257, 11.165], [9.507, 0.617, 8.009], [7.537, 9.067, 8.641], [5.611, 6.534, 8.106], [2.092, 7.518, 5.873], [8.942, 9.605, 8.113], [4.738, 3.371, 6.239], [8.379, 1.286, 11.522], [9.743, 1.38, 9.421], [7.131, 2.637, 7.776], [1.788, 3.089, 7.298], [6.095, 9.129, 11.899], [5.706, 2.26, 7.009], [6.842, 6.506, 5.877], [4.054, 4.25, 11.906], [4.164, 10.287, 10.129], [8.596, 2.239, 10.275], [4.958, 2.253, 16.642], [4.693, 7.933, 9.791], [2.136, 5.789, 11.038], [1.705, 7.521, 13.091], [-0.443, 8.082, 15.082], [2.355, 8.395, 10.686], [-0.591, 9.725, 15.293], [9.434, 5.297, 11.051], [1.808, 2.898, 5.661], [3.081, 8.616, 6.521], [-0.701, 1.65, 18.104], [0.982, 9.443, 23.709], [1.05, 5.578, 20.129], [4.482, 9.441, 23.705], [6.558, 9.488, 18.794], [-0.675, 6.26, 19.25], [6.879, 7.816, 15.907], [2.733, 3.043, 23.271], [4.503, 5.318, 20.121], [2.902, 1.448, 19.228], [3.509, 1.568, 17.084], [4.089, 6.882, 12.235], [2.735, 4.513, 21.88], [6.234, 4.512, 21.889], [6.628, 9.763, 16.597], [0.991, 7.0, 23.653], [4.7, 9.127, 16.631], [-0.768, 4.516, 21.892], [6.232, 3.039, 23.276], [3.385, 9.953, 14.388], [4.389, 10.695, 20.114], [7.982, 6.999, 23.66], [2.605, 8.854, 19.88], [9.292, 2.6, 19.654], [5.042, 2.523, 15.07], [4.295, 7.908, 19.292], [4.651, 2.665, 19.493], [0.986, 4.192, 23.701], [6.236, 1.787, 21.689], [6.214, 1.013, 19.472], [2.74, 7.041, 21.695], [-0.776, 1.79, 21.694], [9.56, 4.322, 18.759], [4.485, 5.63, 22.177], [-0.77, 9.761, 21.895], [6.235, 7.039, 21.698], [8.429, 7.711, 18.571], [2.731, 9.761, 21.888], [7.98, 4.19, 23.709], [4.131, 7.171, 17.201], [2.653, 4.74, 19.403], [2.734, 8.292, 23.282], [2.779, 10.033, 16.254], [-0.768, 8.295, 23.288], [7.982, 5.631, 22.185], [1.22, 10.877, 20.15], [4.483, 1.747, 23.641], [6.232, 8.291, 23.285], [2.731, 1.786, 21.689], [8.8, 9.656, 16.576], [6.234, 9.759, 21.891], [4.484, 6.997, 23.654], [8.767, 7.278, 16.446], [-0.769, 3.043, 23.279], [6.034, 1.192, 17.398], [4.483, 0.375, 22.172], [-0.766, 7.042, 21.703], [7.98, 9.442, 23.713], [0.981, 0.378, 22.178], [4.48, 4.189, 23.702], [6.463, 7.544, 19.492], [7.764, 2.934, 15.549], [7.685, 5.778, 20.05], [8.155, 0.604, 20.091], [0.98, 1.751, 23.646], [7.98, 0.379, 22.179], [5.959, 4.328, 19.141], [0.985, 5.632, 22.179], [2.527, 10.106, 18.332], [7.978, 1.748, 23.652], [9.274, 10.358, 13.997], [5.958, 6.226, 18.052], [2.88, 5.645, 17.736], [7.319, 2.876, 19.374], [8.947, 8.77, 11.819], [1.55, 6.547, 15.163], [6.32, 4.868, 15.368], [-0.553, 9.875, 18.777], [4.264, 6.499, 15.368], [3.616, 1.626, 13.062], [0.832, 8.122, 19.557], [7.601, 1.579, 13.594], [2.381, 8.107, 16.666], [0.757, 10.362, 15.936], [9.745, 3.432, 16.172], [5.156, 8.461, 13.973], [-0.084, 6.493, 17.393], [5.33, 3.725, 17.311], [1.768, 3.037, 19.077], [8.537, 5.5, 15.747], [6.413, 10.354, 14.783]]}, "run_times": ["melt and quench of 2 cells with the learned potential PET-MAD, 64 runs (163 atoms): 2,052 to 6,384 s each on 4 vCPUs (AMD EPYC, Intel Xeon).", "r²SCAN relaxation, 128 runs (163 atoms): 150 to 1,364 s each on 16 vCPUs (AMD EPYC, Intel Xeon).", "HSE06 single point, 4 runs (163 atoms): 572 to 714 s each on 16 vCPUs (AMD EPYC)."]}